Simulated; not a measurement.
{"formula": "Sr2TaN3", "space_group": "C2/c", "property": "band gap under pressure", "method": {"name": "r²SCAN, from cells of slightly less and more volume with the shape and atoms relaxed, at 0 K", "program": "dft", "known_error": "In our tests of r²SCAN on nine mostly stiff crystals without moments, the gap's dE/d ln V was on average 1.0 eV from the measured one and its dE/dP 7 meV per GPa, though a soft crystal's error per GPa can be many times that."}, "notes": ["The slopes leave out spin–orbit coupling, which can change them.", "The remaining notes are on the crystal's structure and ground state.", "The gap in r²SCAN is typically 20 to 30% too narrow, by our tests."], "caution": "Some of these results are doubtful; see the notes after them.", "values": {"gap_slope_with_pressure_meV_per_GPa": null, "gap_slope_with_log_volume_eV": null, "least_direct_gap_slope_with_log_volume_eV": 0.86, "hydrostatic_bulk_modulus_GPa": 74.7}, "structure": {"cell": {"a": 6.014, "b": 11.276, "c": 12.593, "beta": 92.23}, "sites": [["Sr", "8f", 0.2309, 0.116, 0.4234], ["Sr", "8f", 0.2445, 0.2013, 0.8594], ["Ta", "8f", 0.2347, 0.4982, 0.3364], ["N", "4e", 0, 0.5822, 0.25], ["N", "4e", 0, 0.9999, 0.25], ["N", "8f", 0.1714, 0.3373, 0.3745], ["N", "8f", 0.2117, 0.0934, 0.0411]], "relaxed_in": "r²SCAN", "starting_structure": "a measured one from the Crystallography Open Database"}, "ground_state": {"method": "r²SCAN", "program": "dft", "energy_above_hull_meV_per_atom": 0, "band_gap_eV": 2.9, "band_gap_with_spin_orbit_eV": 2.89, "magnetic_order": "none"}, "notes_on_the_results": {"notes": ["With 2% less and more volume (steps of 0.02 in ln V), and the shape and atoms relaxed, the pressure changes by +1.58 and −1.41 GPa, which is a bulk modulus of 74.7 GPa. Each 1% of volume changes a by 0.40%, b by 0.29% and c by 0.30%, and the angles too.", "The r²SCAN gap changes by −16 meV when squeezed and by +1 meV when stretched. Those make no single slope, as the bottom of the conduction bands moves to another k-point when stretched. The squeezed side alone gives a dE/d ln V of 0.81 eV and the stretched side 0.04, and neither counts as a result.", "The least direct gap changes by −19 meV when squeezed and by +16 meV when stretched, so its dE/d ln V is 0.86 eV and its dE/dP is −11.6 meV per GPa.", "A slope of under 1 eV in the volume is within the method's error, so even its sign is unsure.", "The remaining notes are on the crystal's structure and ground state.", "An estimate puts this formula's other structure higher. It rests on a stored DFT result in the DFT code's r²SCAN+rVV10, shifted by a fit to the scale of the DFT code's r²SCAN. Only the shift depends on a structure that a learned potential relaxed."]}, "run_times": {"this_property": ["r²SCAN relaxation in a fixed cell, 7 runs (24 atoms, 108 k-points): from 15 s (3 steps) to 96 s (5 steps) on 16 vCPUs, summing to 4.1 min.", "r²SCAN single point with band energies, 3 runs (24 atoms, 24 k-points): from 9 s (bands at 36 k-points) to 12 s (bands at 35 k-points) on 16 vCPUs (AMD EPYC), summing to 31 s.", "Together these used 74 vCPU-minutes."]}}